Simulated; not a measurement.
{"formula": "Rb2Pb3Cl8", "space_group": "C2/m", "property": "relaxed structure and formation energy", "method": {"name": "r²SCAN+rVV10", "program": "dft"}, "notes": ["A learned potential took the relaxation's first steps, and DFT finished it. No distortion of lower symmetry was looked for, except any that an order of spins or orbitals brings, so the crystal may be unstable against one.", "The values with spin–orbit coupling rest on a further run, with no atom moved. All the others leave it out. In our tests on four compounds of Pb, formation energies lay 0.12 eV per atom below measured enthalpies on average without the coupling, and 0.03 below with it.", "The hull is built from a list of measured and predicted phases of these elements, in the same method. Most of those were relaxed by a learned potential and then loosely by DFT, which in a few left the potential's cell as it was.", "Without spin–orbit coupling, which lowers free atoms of Tl, Pb, Bi and Po, the cohesive energy is too high.", "A label such as Pb1 counts that element's sites, in the structure's order.", "The formation energy is relative to bcc Rb, fcc Pb and Cl₂ molecules.", "Our list of phases has no other structure of this formula, so none was compared.", "Without spin–orbit coupling, the gap in r²SCAN+rVV10 of a halide of Tl or Pb is typically about 10% too narrow.", "With spin–orbit coupling a gap in r²SCAN+rVV10 is usually too narrow, so it needn't be nearer the real one than the gap without."], "values": {"formation_energy_eV_per_atom": -1.671, "energy_above_hull_meV_per_atom": 73, "cohesive_energy_eV_per_atom": 3.32, "band_gap_eV": 3.78, "gap_is_direct": false, "least_direct_gap_eV": 3.84, "density_g_per_cm3": 3.83, "volume_Å3_per_atom": 35.93, "magnetic_order": "none", "formation_energy_with_spin_orbit_eV_per_atom": -1.599, "band_gap_with_spin_orbit_eV": 3.32, "least_direct_gap_with_spin_orbit_eV": 3.38, "dimensions_of_bonding": 3, "is_polar": false, "nearest_neighbours_Å": {"Pb–Cl": 2.82, "Rb–Cl": 3.22}, "neighbours": {"Rb": "6 Cl (2 at 3.22, 1 at 3.24 and 3 at 3.32 Å) [RbCl₆ trigonal prism]", "Pb1": "6 Cl (4 at 2.88 and 2 at 2.92 Å) [PbCl₆ octahedron, angles 86 to 94°]", "Pb2": "6 Cl (2 at 2.82, 2 at 2.88 and 2 at 3.01 Å) [PbCl₆ octahedron, angles 84 to 99°]", "Cl1": "3 Pb (1 at 2.92 and 2 at 3.01 Å) and 1 Rb at 3.32 Å", "Cl2": "2 Pb at 2.82 Å (94° apart) and 1 Rb at 3.24 Å", "Cl3": "2 Pb at 2.88 Å (97° apart) and 2 Rb at 3.22 and 3.32 Å"}, "lowest_mixture_of_other_formulas": [{"formula": "RbPb2Cl5", "space_group": "P2_1/c", "share_of_atoms": 0.862, "formation_energy_eV_per_atom": -1.698, "structure_is_by_analogy": true}, {"formula": "Rb3PbCl5", "space_group": "Pnma", "share_of_atoms": 0.139, "formation_energy_eV_per_atom": -2.031, "structure_is_from": "the Materials Project"}], "energy_above_that_mixture_meV_per_atom": 73}, "structure": {"cell": {"a": 15.668, "b": 8.597, "c": 7.344, "beta": 109.2}, "sites": [["Rb", "4i", 0.2691, 0, 0.8354], ["Pb", "2a", 0, 0, 0], ["Pb", "4h", 0, 0.2599, 0.5], ["Cl", "4i", 0.1083, 0, 0.4079], ["Cl", "4i", 0.3852, 0, 0.5422], ["Cl", "8j", 0.1107, 0.2287, 0.8985]], "relaxed_in": "r²SCAN+rVV10", "before_relaxation": {"source": "a calculated one from the Alexandria database", "space_group": "C2/m", "cell": {"a": 15.987, "b": 8.807, "c": 7.494, "beta": 109.58}, "sites": [["Rb", "4i", 0.272, 0, 0.8393], ["Pb", "2a", 0, 0, 0], ["Pb", "4h", 0, 0.2596, 0.5], ["Cl", "4i", 0.1049, 0, 0.4084], ["Cl", "4i", 0.3902, 0, 0.5496], ["Cl", "8j", 0.1098, 0.2247, 0.8955]]}}, "notes_on_the_results": {"notes": ["Through its 6 Cl, each Pb shares edges with 4 Pb. That count leaves out Rb.", "The relaxed crystal is itself among the listed phases, one from Alexandria.", "No moments survive from a start with parallel spins.", "The band gap is indirect, from a point near k = (0, 0.3, 0) to the zone-boundary point k = (1, 0, 0). The least direct gap lies at the zone-boundary point k = (1, 0, 0). Here k is in the reciprocal axes of the conventional cell."], "on_the_method": {"known_error": "On compounds with a large volume per atom in our tests, it missed measured formation enthalpies by 0.06 eV per atom and volumes by 1.7% on average. Its competing phases and elements may have used any of our builds. Put on one zero, their energies agreed within 0.13 meV per atom in nine of ten, but about one magnetic run in fifty ended in another state."}}, "run_times": {"relaxation_and_ground_state": ["The learned potential PET-MAD, first guess at the structure, which DFT may not use (13 atoms): 13 s on 4 vCPUs (AMD EPYC).", "r²SCAN+rVV10 single point, 2 runs (13 atoms): 11 s (16 k-points) and 23 s (24 k-points, spin-polarised) on 4 vCPUs (Intel Xeon).", "r²SCAN+rVV10 relaxation, 2 runs (13 atoms): 9 s (24 k-points, 8 steps) and 13 s (100 k-points, 2 steps) on 16 vCPUs.", "r²SCAN+rVV10 single point with band energies, 3 runs (13 atoms, 24 k-points): from 7 s (bands at 26 k-points) to 22 s (bands at 33 k-points) on 16 vCPUs (Intel Xeon), summing to 42 s.", "r²SCAN+rVV10+SOC single point with band energies, 2 runs (13 atoms, 16 k-points): 15 s (with a search for the band edges over many further k-points) and 25 s (bands at 12 k-points) on 16 vCPUs.", "Together these used 31 vCPU-minutes."]}}